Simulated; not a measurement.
{"formula": "C5H2AgN5", "space_group": "Pna2_1", "property": "orbital make-up of the electronic states", "method": {"name": "r²SCAN+rVV10, with Löwdin's projections of the states", "program": "our DFT code", "known_error": "In our tests on 61 crystals, our DFT code and VASP agreed within 0.05 eV on a centre and 1 point on a share nine times in ten, but another choice of orbitals often changes a share by 10 to 60% of itself, and typically moves a centre by 0.1 eV, or by 0.3 for an early metal's d and 0.7 for a metal's p."}, "notes": ["Our DFT code projects the states on free atoms' orbitals, made orthogonal by Löwdin's method, and our own script averages over energy, so counts and shares are approximate.", "A shell's centre is the mean energy of the middle 80% of its filled states, over all its element's atoms, and its marks are the means around their 10% and 90% points. Its count includes its share of the bonds, so a formally empty shell has one too.", "Energies are from the valence-band top, and states are counted down to −12 eV. A shell may have gaps between its marks, so its centre is a mean and needn't be a level. Weight in a distant band can pull a mark far out, and the centre too.", "The shares of the highest filled and the lowest empty state are means over any states that are degenerate with them. Those within 0.3 eV can differ, since a flatter band nearby can outweigh that state.", "The rest of the states lies in shells that aren't named, such as most elements' outer s, or in no orbital, as between the atoms. Most metals' empty p shells aren't projected on, so their neighbours' counts and shares take in part of that weight.", "The remaining notes are on the crystal's structure and ground state.", "The gap in r²SCAN+rVV10 is typically 20 to 30% too narrow, by our tests."], "caution": "Some of these results are doubtful; see the notes after them.", "values": {"filled_shells": {"Ag 4d": {"electrons_per_atom": 9.8, "centre_eV": -2.19, "lower_mark_eV": -4.2, "upper_mark_eV": -1.1}, "C 2p": {"electrons_per_atom": 2.2, "centre_eV": -5.82, "lower_mark_eV": -10.1, "upper_mark_eV": -2.0}, "N 2p": {"electrons_per_atom": 3.7, "centre_eV": -4.79, "lower_mark_eV": -8.8, "upper_mark_eV": -1.4}, "H 1s": {"electrons_per_atom": 0.5, "centre_eV": -8.11, "lower_mark_eV": -10.9, "upper_mark_eV": -6.6}}, "shares_within_0.3_eV_of_the_valence_band_top_percent": {"N 2p": 58, "C 2p": 33, "Ag 4d": 7, "the rest": 3}, "shares_within_0.3_eV_of_the_conduction_band_bottom_percent": {"N 2p": 47, "C 2p": 46, "Ag 4d": 1, "the rest": 5}, "shares_of_the_highest_filled_state_percent": {"N 2p": 57, "C 2p": 33, "Ag 4d": 6, "the rest": 3}, "shares_of_the_lowest_empty_state_percent": {"C 2p": 47, "N 2p": 47, "Ag 4d": 1, "the rest": 4}}, "structure": {"cell": {"a": 7.318, "b": 14.762, "c": 5.26}, "sites": [["Ag", "4a", 0.0394, 0.1926, 0], ["C", "4a", 0.1215, 0.4043, 0.1361], ["C", "4a", 0.1453, 0.966, 0.097], ["C", "4a", 0.1934, 0.8772, 0.0333], ["C", "4a", 0.2049, 0.351, 0.3228], ["C", "4a", 0.2171, 0.7319, 0.0305], ["N", "4a", 0.0502, 0.4462, 0.9784], ["N", "4a", 0.109, 0.041, 0.1383], ["N", "4a", 0.1446, 0.801, 0.1664], ["N", "4a", 0.1906, 0.2584, 0.3209], ["N", "4a", 0.21, 0.644, 0.1045], ["H", "4a", 0.1061, 0.624, 0.2192], ["H", "4a", 0.2555, 0.0982, 0.4691]], "relaxed_in": "r²SCAN+rVV10", "starting_structure": "a measured one from the Crystallography Open Database"}, "ground_state": {"method": "r²SCAN+rVV10", "program": "our DFT code", "energy_above_hull_meV_per_atom": 279, "magnetic_order": "none"}, "notes_on_the_results": {"notes": ["What a shell has below the lowest energy that is counted, as in the 2s bands of N, O and F, is left out, so its count can be short. That limit may run through a band here, so the marks and centres of C 2p and H 1s may depend on it."]}, "run_times": {"this_property": ["Our DFT code, r²SCAN+rVV10 single point with density of states (52 atoms, 60 k-points, 352-point k-mesh for the density of states): 3.9 min on 16 vCPUs (AMD EPYC)."]}}